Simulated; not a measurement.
{"material": "amorphous SiO₂/largely crystalline HfO₂ with an oxide layer of 75% Tb and 25% Mg", "family": "dipole layers between amorphous silica and largely crystalline hafnia", "design": {"dopant": "Tb", "codopant": "Mg", "share": 25}, "added_cations_1e14_per_cm2": {"Mg": 1.81, "Tb": 5.44}, "method": "Learned potentials made this structure. NEP89 quenched the two films, and PET-MAD relaxed them, and then, with every mass set to 25 u, melted the middle of the stack at 5000 K, held it at 3200 K for 4.5 ps, cooled it to 1400 K in 9 ps and then to 100 K, and relaxed it. r²SCAN in our DFT code at 500 eV (PAW, Γ point, dipole correction) then relaxed it for up to 12 steps, towards 0.12 eV/Å. Atoms tagged 0 stayed where the potentials put them, and those tagged 2 moved as one body. The undoped stacks' and crystalline oxides' values were calculated beforehand in our DFT code, with the same PAW files. A threshold shift is the vacuum step of a blank, which is the same stack with a layer of HfO₂, less this stack's. The learned potential is poor for open 4f shells, so it melted Y in place of Tb, and only the DFT relaxation tells the two apart. There Tb is trivalent, with its 4f electrons held in the core, so their levels are left out of the gap.", "check_against_measurements": "This method missed its check: for six elements, differences between mean shifts were 0.32 V off, where 0.25 was allowed and predicting no change gives 0.44. That supports a large change's direction, and not its size. The other quantities are unchecked. No measured shift was compared for Tb.", "limits": "There is no silicon channel, gate metal or fixed charge, and the layer was put at the interface by hand. The potentials have no explicit long-range electrostatics. PET-MAD's energies favour large dipoles more than r²SCAN's do, so it probably exaggerates differences between layers. The slab's free faces can set its gap. The melt's height is fixed by an assumed volume for each oxide, which the added thickness mostly repeats.", "note": "This is one small glass. Its step scatters from glass to glass by 0.6 to 1.2 V, depending on the layer, so only the mean of many is a prediction. A state's shares are as our DFT code divides it among the atoms, and another division would give other shares.", "caution": "Some of these results are doubtful; see the notes after them.", "zero_of_the_shifts": "The blank only adds HfO₂ to HfO₂, which should shift nothing, yet its vacuum step lies 0.26 ± 0.05 V from that of the stack with no layer, for an unknown cause. So the zero of these shifts is unsure by about that much, and those from the blank were mostly more negative than the measured ones.", "threshold_shift_of_all_cells_V": {"mean": -0.389, "standard_error": 0.071, "cells": 128, "mean_from_the_stack_with_no_layer": -0.124}, "r2SCAN": {"vacuum_step_hafnia_less_silica_eV": -0.593, "slab_gap_eV": 3.823, "highest_filled_state_shares": {"Si": 0.0, "O": 0.95, "Hf": 0.04, "Tb": 0.0, "Mg": 0.0}, "lowest_empty_state_shares": {"Si": 0.42, "O": 0.55, "Hf": 0.0, "Tb": 0.03, "Mg": 0.0}, "threshold_shift_V": -1.499, "largest_force_left_eV_per_angstrom": 0.45, "dopants": {"Mg": {"effective_coordination_number": 4.17, "oxygen_bond_angstrom": 2.032, "share_of_its_oxygens_on_Si": 0.56, "share_of_its_oxygens_on_Hf": 0.56}, "Tb": {"effective_coordination_number": 4.91, "oxygen_bond_angstrom": 2.257, "share_of_its_oxygens_on_Si": 0.5, "share_of_its_oxygens_on_Hf": 0.59}}, "Si_O_Si_bridges": 39, "oxygens_on_one_Si": 17, "O_O_bonds": 0}, "structure_from_the_learned_potentials": {"cell_angstrom": [10.5, 10.5, 29.0], "elements": "Si O Si Si Si O O O O Si O O Si O O O O O Si O O Si O O Si Si O Si O Si O O O O Si O O Si O Si O O O Si Si O Si Si Si O Si O O O Si O O O O O O O O Si O O O O O Si O O O Hf Hf Hf Hf Hf Hf O Hf O Hf O O O O O Hf Hf O O O O Hf O O O Hf O O O O O Hf O O O O Hf Hf Hf Hf O O O O O O O O Hf O Hf O O O Hf O O O O Hf O O O O Hf O Hf O O Hf O Tb Tb Mg Tb O O O Tb O O O Tb O O Tb O Mg O O", "tags": "1111011000111011111000110010011000100100011110010011110001100100001101111212212111112121222112222111121212112122121122111121122111221122222212221111111111111111111", "positions_angstrom": [[3.18, 6.77, 13.591], [10.243, 0.231, 12.014], [9.784, 6.859, 11.881], [2.532, 7.678, 9.414], [8.864, 7.868, 6.386], [10.48, 2.798, 11.995], [3.287, 3.72, 12.108], [5.533, 2.681, 6.723], [7.373, 4.471, 6.083], [2.384, 2.802, 8.939], [5.747, 7.939, 12.41], [9.142, 4.016, 10.271], [4.409, 4.829, 11.824], [10.433, 10.126, 8.614], [4.719, 9.818, 10.454], [9.057, 1.307, 9.887], [9.375, 7.479, 10.382], [3.256, 1.624, 9.712], [8.023, 7.444, 9.457], [9.747, 3.645, 5.434], [7.304, 3.575, 8.527], [9.928, 2.061, 5.815], [3.639, 6.263, 12.132], [0.161, 7.922, 12.733], [4.35, 5.27, 8.843], [6.373, 3.944, 7.234], [0.269, 5.495, 11.535], [0.784, 9.171, 7.602], [3.167, 4.187, 8.724], [4.265, 1.077, 13.773], [1.914, 5.876, 14.088], [6.188, 0.344, 5.705], [8.029, 0.079, 7.55], [1.421, 7.861, 8.288], [0.113, 4.001, 10.893], [2.064, 2.247, 7.476], [4.922, 0.519, 8.057], [6.608, 1.248, 11.714], [10.311, 8.581, 6.465], [8.949, 4.845, 6.216], [3.718, 6.763, 8.923], [2.866, 8.341, 13.801], [8.478, 6.684, 12.82], [8.407, 4.611, 9.015], [4.662, 0.76, 9.647], [1.906, 10.106, 6.919], [2.13, 1.106, 6.342], [9.48, 1.502, 11.491], [5.07, 1.144, 6.557], [5.334, 5.141, 7.575], [7.034, 7.497, 17.353], [2.324, 8.44, 10.713], [5.876, 1.633, 10.313], [7.57, 5.901, 9.455], [7.746, 10.481, 5.944], [3.649, 1.097, 5.759], [9.071, 6.394, 5.711], [4.987, 4.979, 10.294], [5.698, 4.682, 12.811], [9.815, 1.931, 7.444], [0.899, 1.515, 5.344], [5.394, 6.498, 20.108], [9.45, 4.824, 7.773], [9.256, 0.728, 8.382], [8.181, 7.773, 7.871], [7.981, 8.925, 5.504], [2.968, 0.69, 12.941], [8.004, 1.975, 12.106], [8.751, 1.072, 5.227], [5.984, 8.962, 11.236], [6.815, 8.35, 9.973], [1.114, 3.351, 9.79], [1.939, 6.245, 20.019], [7.043, 9.149, 23.344], [4.549, 5.335, 16.456], [8.793, 6.565, 22.245], [5.29, 1.314, 22.242], [10.095, 2.158, 19.167], [5.291, 6.563, 22.246], [7.013, 5.209, 15.157], [5.581, 2.289, 18.198], [5.524, 3.54, 16.584], [8.678, 4.684, 16.266], [10.47, 5.584, 17.633], [1.79, 10.444, 23.713], [9.43, 2.918, 17.416], [0.046, 5.157, 21.766], [8.798, 6.443, 20.166], [0.042, 9.152, 23.345], [1.791, 6.564, 22.249], [0.038, 10.406, 21.761], [1.033, 3.642, 19.444], [2.309, 9.063, 19.028], [3.54, 10.401, 21.758], [0.042, 3.9, 23.347], [7.043, 2.427, 21.954], [1.789, 2.75, 23.77], [0.151, 0.605, 17.693], [9.844, 1.539, 15.876], [0.372, 8.016, 16.14], [8.65, 1.021, 20.035], [8.793, 8.001, 23.772], [8.426, 2.901, 15.15], [5.291, 10.442, 23.715], [6.915, 10.195, 19.532], [0.043, 7.682, 21.954], [7.577, 7.874, 15.895], [5.349, 7.346, 17.234], [8.79, 10.443, 23.719], [3.416, 0.188, 19.644], [8.793, 1.314, 22.244], [3.542, 9.15, 23.343], [7.167, 5.189, 19.717], [1.791, 8.004, 23.773], [1.092, 2.208, 15.315], [5.759, 3.739, 19.493], [7.044, 10.4, 21.759], [3.541, 7.676, 21.957], [2.62, 10.215, 16.328], [4.879, 9.173, 19.301], [6.826, 0.819, 17.917], [1.228, 9.38, 17.334], [0.041, 2.434, 21.952], [3.826, 7.394, 18.978], [4.962, 10.5, 14.73], [7.043, 7.676, 21.955], [8.789, 5.192, 23.716], [1.22, 6.12, 16.141], [3.895, 5.386, 18.311], [2.742, 7.409, 17.031], [5.292, 2.75, 23.769], [3.538, 5.149, 21.763], [10.472, 5.38, 19.62], [5.306, 1.096, 20.085], [7.039, 5.15, 21.761], [3.541, 2.427, 21.955], [5.29, 5.191, 23.719], [3.54, 3.898, 23.346], [8.793, 2.751, 23.772], [1.789, 1.316, 22.241], [4.428, 6.539, 14.703], [5.292, 8.001, 23.769], [7.042, 3.898, 23.344], [1.791, 5.193, 23.726], [4.184, 8.739, 15.579], [3.127, 4.112, 19.845], [2.782, 1.71, 16.283], [2.08, 3.576, 13.87], [9.59, 10.305, 15.048], [5.564, 1.702, 12.892], [2.738, 4.59, 16.052], [6.376, 3.273, 14.418], [8.875, 3.934, 19.67], [6.918, 10.182, 11.801], [7.482, 5.91, 17.75], [9.29, 8.215, 14.596], [9.994, 5.552, 15.149], [1.796, 1.25, 20.137], [1.558, 9.632, 12.392], [3.657, 1.731, 18.117], [6.583, 6.393, 13.394], [7.452, 8.546, 18.518], [3.901, 2.398, 14.702]]}, "structure_after_r2SCAN": {"cell_angstrom": [10.5, 10.5, 29.0], "elements": "Si O Si Si Si O O O O Si O O Si O O O O O Si O O Si O O Si Si O Si O Si O O O O Si O O Si O Si O O O Si Si O Si Si Si O Si O O O Si O O O O O O O O Si O O O O O Si O O O Hf Hf Hf Hf Hf Hf O Hf O Hf O O O O O Hf Hf O O O O Hf O O O Hf O O O O O Hf O O O O Hf Hf Hf Hf O O O O O O O O Hf O Hf O O O Hf O O O O Hf O O O O Hf O Hf O O Hf O Tb Tb Mg Tb O O O Tb O O O Tb O O Tb O Mg O O", "tags": "1111011000111011111000110010011000100100011110010011110001100100001101111212212111112121222112222111121212112122121122111121122111221122222212221111111111111111111", "positions_angstrom": [[3.242, 6.817, 13.437], [10.234, 0.289, 11.992], [9.81, 6.868, 11.787], [2.541, 7.688, 9.402], [8.864, 7.868, 6.386], [10.495, 2.851, 11.98], [3.268, 3.8, 12.006], [5.533, 2.681, 6.723], [7.373, 4.471, 6.083], [2.384, 2.802, 8.939], [5.806, 8.059, 12.487], [9.142, 4.027, 10.267], [4.434, 4.86, 11.759], [10.433, 10.126, 8.614], [4.764, 9.867, 10.474], [9.05, 1.333, 9.872], [9.411, 7.502, 10.3], [3.263, 1.631, 9.708], [8.023, 7.448, 9.448], [9.747, 3.645, 5.434], [7.304, 3.575, 8.527], [9.928, 2.061, 5.815], [3.718, 6.34, 11.971], [0.158, 7.929, 12.655], [4.35, 5.27, 8.843], [6.373, 3.944, 7.234], [0.315, 5.535, 11.428], [0.784, 9.171, 7.602], [3.167, 4.187, 8.724], [4.277, 1.156, 13.607], [1.949, 5.965, 13.884], [6.188, 0.344, 5.705], [8.029, 0.079, 7.55], [1.421, 7.861, 8.288], [0.127, 4.026, 10.85], [2.064, 2.247, 7.476], [4.922, 0.519, 8.057], [6.641, 1.308, 11.603], [10.311, 8.581, 6.465], [8.949, 4.845, 6.216], [3.718, 6.763, 8.923], [2.97, 8.389, 13.684], [8.479, 6.681, 12.672], [8.403, 4.615, 9.012], [4.674, 0.781, 9.638], [1.906, 10.106, 6.919], [2.13, 1.106, 6.342], [9.482, 1.559, 11.473], [5.07, 1.144, 6.557], [5.334, 5.141, 7.575], [6.917, 7.451, 17.069], [2.353, 8.533, 10.651], [5.934, 1.664, 10.186], [7.572, 5.906, 9.453], [7.746, 10.481, 5.944], [3.649, 1.097, 5.759], [9.071, 6.394, 5.711], [5.054, 4.952, 10.244], [5.716, 4.737, 12.745], [9.815, 1.931, 7.444], [0.899, 1.515, 5.344], [5.326, 6.49, 19.831], [9.45, 4.824, 7.773], [9.256, 0.728, 8.382], [8.181, 7.773, 7.871], [7.981, 8.925, 5.504], [3.028, 0.699, 12.755], [8.004, 2.067, 12.059], [8.751, 1.072, 5.227], [6.023, 9.021, 11.251], [6.816, 8.332, 10.0], [1.094, 3.335, 9.753], [1.841, 6.212, 19.735], [6.984, 9.113, 23.033], [4.475, 5.278, 16.265], [8.734, 6.529, 21.934], [5.232, 1.277, 21.931], [10.257, 1.936, 18.948], [5.232, 6.526, 21.935], [7.334, 5.138, 14.909], [5.553, 2.284, 17.932], [5.549, 3.558, 16.335], [8.85, 4.496, 16.098], [10.358, 5.594, 17.338], [1.731, 10.408, 23.402], [9.637, 2.778, 17.258], [-0.013, 5.12, 21.455], [8.755, 6.435, 19.865], [-0.016, 9.116, 23.034], [1.732, 6.527, 21.938], [-0.02, 10.369, 21.45], [0.979, 3.606, 19.168], [2.266, 8.998, 18.86], [3.481, 10.364, 21.447], [-0.016, 3.863, 23.036], [6.984, 2.39, 21.644], [1.731, 2.714, 23.459], [0.238, 0.403, 17.47], [9.9, 1.4, 15.723], [0.261, 7.924, 15.83], [8.637, 0.95, 19.731], [8.734, 7.964, 23.461], [8.446, 2.714, 15.085], [5.232, 10.406, 23.404], [6.903, 10.182, 19.221], [-0.016, 7.646, 21.643], [7.223, 7.885, 15.541], [5.242, 7.255, 17.067], [8.731, 10.406, 23.408], [3.393, 0.15, 19.334], [8.734, 1.278, 21.933], [3.484, 9.113, 23.032], [7.177, 5.127, 19.412], [1.733, 7.967, 23.462], [1.121, 2.004, 15.058], [5.695, 3.723, 19.218], [6.985, 10.363, 21.448], [3.482, 7.639, 21.646], [2.754, 10.12, 16.216], [4.833, 9.18, 18.969], [6.805, 0.823, 17.625], [1.329, 9.159, 17.075], [-0.017, 2.397, 21.641], [3.78, 7.343, 18.78], [5.035, 10.628, 14.582], [6.984, 7.64, 21.644], [8.73, 5.155, 23.405], [1.201, 6.075, 15.884], [3.788, 5.343, 18.079], [2.636, 7.401, 16.823], [5.233, 2.714, 23.458], [3.479, 5.112, 21.452], [10.408, 5.322, 19.335], [5.273, 1.064, 19.782], [6.981, 5.114, 21.45], [3.482, 2.39, 21.644], [5.231, 5.155, 23.408], [3.482, 3.862, 23.035], [8.735, 2.714, 23.461], [1.73, 1.279, 21.93], [4.461, 6.502, 14.549], [5.233, 7.965, 23.458], [6.983, 3.861, 23.033], [1.733, 5.156, 23.414], [4.417, 8.761, 15.364], [3.079, 3.99, 19.567], [2.79, 1.606, 16.05], [1.95, 3.598, 13.739], [9.425, 10.282, 14.78], [5.544, 1.782, 12.704], [2.684, 4.552, 15.829], [6.498, 3.255, 14.24], [8.781, 3.925, 19.341], [6.994, 10.253, 11.727], [7.441, 5.92, 17.467], [9.126, 8.28, 14.391], [10.316, 4.916, 14.88], [1.715, 1.214, 19.807], [1.56, 9.669, 12.359], [3.609, 1.8, 17.891], [6.619, 6.417, 13.39], [7.4, 8.545, 18.166], [3.846, 2.435, 14.536]]}, "notes_on_the_results": {"known_limit": "Where our DFT code holds a lanthanide's 4f shell in the core, it uses pslibrary's PAW files with an added f projector. That projector was set by agreement with VASP, so a repeat in VASP isn't wholly independent. "}, "run_times": ["melt and quench of 2 cells with the learned potential PET-MAD, 64 runs (163 atoms): 2,876 to 5,284 s each on 4 vCPUs (AMD EPYC, Intel Xeon).", "r²SCAN relaxation in our DFT code, 128 runs (163 atoms): 132 to 1,214 s each on 16 vCPUs (AMD EPYC, Intel Xeon).", "HSE06 single point in our DFT code, 4 runs (163 atoms): 536 to 1,090 s each on 16 vCPUs (AMD EPYC, Intel Xeon)."]}